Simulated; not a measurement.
{"formula": "PtSn4", "space_group": "P4/nbm", "property": "relaxed structure and formation energy", "method": {"name": "r²SCAN", "program": "our DFT code", "known_error": "On alloys and other crystals with few anions or none in our tests, it missed measured formation enthalpies by 0.05 eV per atom and volumes by 1.5% on average. Its competing phases and elements may have used any of our builds. Put on one zero, their energies agreed within 0.13 meV per atom in nine of ten, but about one magnetic run in fifty ended in another state."}, "notes": ["A learned potential took the relaxation's first steps, and DFT finished it. No distortion of lower symmetry was looked for, except any that an order of spins or orbitals brings, so the crystal may be unstable against one.", "The values with spin–orbit coupling rest on a further run, with no atom moved. All the others leave it out. In our tests on six compounds, our DFT code and VASP differed by 0.01 eV per atom on average in the coupling's effect on the formation energy.", "The hull is built from a list of measured and predicted phases of these elements, in the same method. Most of those were relaxed by a learned potential and then loosely by DFT, which in a few left the potential's cell as it was.", "In our tests the cohesive energies of 22 transition metals missed by 0.4 eV per atom on average, and a compound carries its elements' errors in proportion.", "The states at the Fermi level are averaged over about 0.1 eV.", "The formation energy is relative to fcc Pt and grey Sn.", "r²SCAN puts grey tin, the reference for Sn, about 0.1 eV per atom too far below white tin, the metal (against the real difference in Mehl et al., arXiv:2010.07168). So a metal's formation energy can be about 0.1 eV too high for each Sn atom, as our fit to measured intermetallics also finds, with a wide scatter. That changes its energy above the hull only where elemental Sn is a competing phase."], "values": {"formation_energy_eV_per_atom": -0.192, "energy_above_hull_meV_per_atom": 71, "cohesive_energy_eV_per_atom": 3.94, "band_gap_eV": 0.0, "states_at_fermi_level_per_eV_per_atom": 0.45, "unenhanced_sommerfeld_coefficient_mJ_per_K2_per_mol_of_atoms": 1.06, "density_g_per_cm3": 9.27, "volume_Å3_per_atom": 23.99, "magnetic_order": "none", "formation_energy_with_spin_orbit_eV_per_atom": -0.179, "band_gap_with_spin_orbit_eV": 0.0, "states_at_fermi_level_with_spin_orbit_per_eV_per_atom": 0.44, "dimensions_of_bonding": 3, "is_polar": false, "nearest_neighbours_Å": {"Pt–Sn": 2.81}, "neighbours": {"Pt": "8 Sn at 2.81 Å [square antiprism]", "Sn": "2 Pt at 2.81 Å (109° apart) and 11 Sn at 3.14 to 3.67 Å"}, "lowest_mixture_of_other_formulas": [{"formula": "PtSn2", "space_group": "Fm-3m", "share_of_atoms": 0.6, "formation_energy_eV_per_atom": -0.438, "structure_is_from": "the Materials Project"}, {"formula": "Sn", "share_of_atoms": 0.4}], "energy_above_that_mixture_meV_per_atom": 71}, "measured": ["Measured on PtSn4 (orthorhombic PtSn4 type, Ccce): band gap 0 eV (metallic, no gap).", "Measured on Sn4Pt (Ccce): volume 23.39 Å³/atom (diffraction)."], "structure": {"origin_choice": 2, "cell": {"a": 6.486, "c": 5.704}, "sites": [["Pt", "2a", 0.25, 0.25, 0], ["Sn", "8m", 0.0788, 0.9212, 0.2558]], "relaxed_in": "r²SCAN", "before_relaxation": {"source": "a calculated one from the Alexandria database", "space_group": "P4/nbm", "origin_choice": 2, "cell": {"a": 6.534, "c": 5.764}, "sites": [["Pt", "2a", 0.25, 0.25, 0], ["Sn", "8m", 0.0785, 0.9215, 0.2568]]}}, "notes_on_the_results": {"notes": ["Another structure of this formula, a measured one (COD 1522862) in space group Ccce, lies 28 meV per atom below the crystal. That structure has a formation energy of −0.220 eV per atom and 23.9 Å³ per atom, and is listed with 10 atoms in its primitive cell. On its own mesh of k-points, that structure's gap is zero in r²SCAN.", "The relaxed crystal is itself among the listed phases, one built by analogy with a form of PtPb₄.", "No lower state came from starting with parallel or opposed spins."]}, "run_times": {"relaxation_and_ground_state": ["The learned potential PET-MAD, first guess at the structure, which DFT may not use (10 atoms): 11 s on 4 vCPUs (Intel Xeon).", "Our DFT code, r²SCAN single point, 8 runs: from 8 s (10 atoms, 128 k-points, light settings) to 21 s (20 atoms, 64 k-points, spin-polarised, light settings) on 4 vCPUs (AMD EPYC), summing to 2.0 min.", "Our DFT code, r²SCAN single point, 2 runs (20 atoms, spin-polarised, light settings): 6 s (4×4×4 k-mesh) and 12 s (64 k-points) on 16 vCPUs (AMD EPYC).", "Our DFT code, r²SCAN relaxation, 2 runs (10 atoms): 7 s (360 k-points, 6 steps) and 12 s (160 k-points, 7 steps) on 16 vCPUs (AMD EPYC).", "Our DFT code, r²SCAN single point with band energies (10 atoms, 180 k-points, bands at 108 k-points): 10 s on 16 vCPUs (AMD EPYC).", "Our DFT code, r²SCAN single point with density of states (10 atoms, 5×5×5 k-mesh, 10×10×10 k-mesh for the density of states): 7 s on 16 vCPUs (AMD EPYC).", "Our DFT code, r²SCAN+SOC single point with density of states (10 atoms, 5×5×5 k-mesh, 10×10×10 k-mesh for the density of states): 29 s on 16 vCPUs (AMD EPYC).", "Together these used 31 vCPU-minutes."]}}